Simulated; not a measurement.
{"series": "Core levels of the products of the adsorption of the compounds MF3 on α-cristobalite SiO₂(101) with 2.4 OSiMe₃ and 2.4 OH per nm²", "what_changes": "the central atom M", "about": "These values are gathered from the members' own records, and the series may have further members that aren't given here. A pair of members is compared in the methods that have both. The methods disagree on it if two put it in opposite orders, each by more than any stated margin, and it's otherwise too close to tell if one is within that margin. Signs are counted likewise. A percentage is null where the mean size is within the margin. Agreement between methods doesn't show that they're right.", "quantities": [{"quantity": "F 1s binding energy from the clean face's vacuum level, in eV", "methods_and_checks": ["Plane-wave PAW DFT in VASP 6.6.1, as the difference of total energies with and without a core hole, corrected on a surface for the hole's periodic images. Each functional takes the same structure, which r²SCAN+rVV10 in our DFT code relaxed, mostly from a learned potential's proposal. Each element's binding energies are tied to one measured line, so the functionals' agreement on their size shows little, and it's their changes between members that test them. The runs have a frozen core, and on our test molecules r²SCAN's 2p shifts of Al, Si, P and S were on average 6 to 7% larger than all-electron PySCF's, by up to 0.6 eV, and some metals' were off by as large a share or more. A small shift whose initial- and final-state parts nearly cancel can be off by a larger one. A member with unlike atoms of an element gives the sort that its note names. Unless the quantity names an element, that atom can be of another element from one member to the next, as the one that binds comes first. Outside metals each face has its own zero, its vacuum level, so a change of binding energy between faces includes that of their potentials, and spectra wouldn't show it as it stands. Members can differ in their site and coverage, and their own records have the known errors."], "members": [{"member": "NF3", "note": "1s of F, bonded to Si of the surface; its sort is unchecked against measurements", "r²SCAN": 691.01, "HSE06": 690.92, "PBEsol": 690.93}, {"member": "ClF3", "note": "1s of F, bonded to Si of the surface; its sort is unchecked against measurements", "r²SCAN": 690.99, "HSE06": 690.89, "PBEsol": 690.9}], "agreement": {"margin": 0.1, "all methods": {"on_each_member's_sign": {"agree": 2, "disagree": 0}, "on_each_pair's_order": {"agree": 0, "disagree": 0, "too_close_to_tell": 1}}, "HSE06 against r²SCAN": {"on_each_member's_sign": {"agree": 2, "disagree": 0}, "on_each_pair's_order": {"agree": 0, "disagree": 0, "too_close_to_tell": 1}, "mean_difference": -0.095, "mean_absolute_difference_as_percent_of_the_mean_size": 0.0, "mean_absolute_difference_in_changes_between_members_as_percent_of_their_mean_size": null}, "PBEsol against r²SCAN": {"on_each_member's_sign": {"agree": 2, "disagree": 0}, "on_each_pair's_order": {"agree": 0, "disagree": 0, "too_close_to_tell": 1}, "mean_difference": -0.085, "mean_absolute_difference_as_percent_of_the_mean_size": 0.0, "mean_absolute_difference_in_changes_between_members_as_percent_of_their_mean_size": null}}}, {"quantity": "shift of the named atom's line from the free molecule's, in eV", "methods_and_checks": ["Plane-wave PAW DFT in VASP 6.6.1, as the difference of total energies with and without a core hole, corrected on a surface for the hole's periodic images. Each functional takes the same structure, which r²SCAN+rVV10 in our DFT code relaxed, mostly from a learned potential's proposal. Each element's binding energies are tied to one measured line, so the functionals' agreement on their size shows little, and it's their changes between members that test them. The runs have a frozen core, and on our test molecules r²SCAN's 2p shifts of Al, Si, P and S were on average 6 to 7% larger than all-electron PySCF's, by up to 0.6 eV, and some metals' were off by as large a share or more. A small shift whose initial- and final-state parts nearly cancel can be off by a larger one. A member with unlike atoms of an element gives the sort that its note names. Unless the quantity names an element, that atom can be of another element from one member to the next, as the one that binds comes first. Outside metals each face has its own zero, its vacuum level, so a change of binding energy between faces includes that of their potentials, and spectra wouldn't show it as it stands. Members can differ in their site and coverage, and their own records have the known errors."], "members": [{"member": "NF3", "note": "1s of F, bonded to Si of the surface; counted from free NF3's F bonded to N; its sort is unchecked against measurements", "r²SCAN": -3.78, "HSE06": -3.93, "PBEsol": -3.84}, {"member": "ClF3", "note": "1s of F, bonded to Si of the surface; counted from free ClF3's F bonded to Cl (the mean of 3 such atoms, at 693.16 eV in r²SCAN, which lie from 692.35 to 694.77); its sort is unchecked against measurements", "r²SCAN": -2.17, "HSE06": -2.22, "PBEsol": -2.27}], "agreement": {"margin": 0.1, "all methods": {"on_each_member's_sign": {"agree": 2, "disagree": 0}, "on_each_pair's_order": {"agree": 1, "disagree": 0}}, "HSE06 against r²SCAN": {"on_each_member's_sign": {"agree": 2, "disagree": 0}, "on_each_pair's_order": {"agree": 1, "disagree": 0}, "mean_difference": -0.1, "mean_absolute_difference_as_percent_of_the_mean_size": 3.4, "mean_absolute_difference_in_changes_between_members_as_percent_of_their_mean_size": 6.2}, "PBEsol against r²SCAN": {"on_each_member's_sign": {"agree": 2, "disagree": 0}, "on_each_pair's_order": {"agree": 1, "disagree": 0}, "mean_difference": -0.08, "mean_absolute_difference_as_percent_of_the_mean_size": 2.7, "mean_absolute_difference_in_changes_between_members_as_percent_of_their_mean_size": 2.5}}}, {"quantity": "shift from the substrate's own line, of a surface atom that the species has changed, in eV", "methods_and_checks": ["Plane-wave PAW DFT in VASP 6.6.1, as the difference of total energies with and without a core hole, corrected on a surface for the hole's periodic images. Each functional takes the same structure, which r²SCAN+rVV10 in our DFT code relaxed, mostly from a learned potential's proposal. Each element's binding energies are tied to one measured line, so the functionals' agreement on their size shows little, and it's their changes between members that test them. The runs have a frozen core, and on our test molecules r²SCAN's 2p shifts of Al, Si, P and S were on average 6 to 7% larger than all-electron PySCF's, by up to 0.6 eV, and some metals' were off by as large a share or more. A small shift whose initial- and final-state parts nearly cancel can be off by a larger one. A member with unlike atoms of an element gives the sort that its note names. Unless the quantity names an element, that atom can be of another element from one member to the next, as the one that binds comes first. Outside metals each face has its own zero, its vacuum level, so a change of binding energy between faces includes that of their potentials, and spectra wouldn't show it as it stands. Members can differ in their site and coverage, and their own records have the known errors."], "members": [{"member": "NF3", "note": "2p3/2 of surface Si bonded to O and 2 C, and to F of the species; its sort is unchecked against measurements", "r²SCAN": -1.08, "HSE06": -1.08, "PBEsol": -0.96}, {"member": "ClF3", "note": "2p3/2 of surface Si bonded to O and 2 C, and to F of the species; its sort is unchecked against measurements", "r²SCAN": -0.98, "HSE06": -0.98, "PBEsol": -0.87}], "agreement": {"margin": 0.1, "all methods": {"on_each_member's_sign": {"agree": 2, "disagree": 0}, "on_each_pair's_order": {"agree": 0, "disagree": 0, "too_close_to_tell": 1}}, "HSE06 against r²SCAN": {"on_each_member's_sign": {"agree": 2, "disagree": 0}, "on_each_pair's_order": {"agree": 0, "disagree": 0, "too_close_to_tell": 1}, "mean_difference": 0.0, "mean_absolute_difference_as_percent_of_the_mean_size": 0.0, "mean_absolute_difference_in_changes_between_members_as_percent_of_their_mean_size": 0.0}, "PBEsol against r²SCAN": {"on_each_member's_sign": {"agree": 2, "disagree": 0}, "on_each_pair's_order": {"agree": 0, "disagree": 0, "too_close_to_tell": 1}, "mean_difference": 0.115, "mean_absolute_difference_as_percent_of_the_mean_size": 11.2, "mean_absolute_difference_in_changes_between_members_as_percent_of_their_mean_size": 10.0}}}]}